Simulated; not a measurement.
{"formula": "Ag12ZnAl3", "space_group": "P4/mmm", "property": "relaxed structure and formation energy", "method": {"name": "r²SCAN", "program": "dft", "known_error": "On alloys and other crystals with few anions or none in our tests, it missed measured formation enthalpies by 0.05 eV per atom and volumes by 1.5% on average. Its competing phases and elements may have used any of our builds. Put on one zero, their energies agreed within 0.13 meV per atom in nine of ten, but about one magnetic run in fifty ended in another state."}, "notes": ["A learned potential took the relaxation's first steps, and DFT finished it. No distortion of lower symmetry was looked for, except any that an order of spins or orbitals brings, so the crystal may be unstable against one.", "The hull is built from a list of measured and predicted phases of these elements, in the same method. Most of those were relaxed by a learned potential and then loosely by DFT, which in a few left the potential's cell as it was.", "In our tests the cohesive energies of 22 transition metals missed by 0.4 eV per atom on average, and a compound carries its elements' errors in proportion.", "The states at the Fermi level are averaged over about 0.1 eV.", "A label such as Ag1 counts that element's sites, in the structure's order.", "The formation energy is relative to fcc Ag, hcp Zn and fcc Al.", "Our list of phases has no other structure of this formula, so none was compared."], "values": {"formation_energy_eV_per_atom": -0.018, "energy_above_hull_meV_per_atom": 43, "cohesive_energy_eV_per_atom": 2.94, "band_gap_eV": 0.0, "states_at_fermi_level_per_eV_per_atom": 0.29, "unenhanced_sommerfeld_coefficient_mJ_per_K2_per_mol_of_atoms": 0.68, "density_g_per_cm3": 9.0, "volume_Å3_per_atom": 16.61, "magnetic_order": "none", "dimensions_of_bonding": 3, "is_polar": false, "nearest_neighbours_Å": {"Ag–Ag": 2.85, "Ag–Al": 2.85, "Ag–Zn": 2.85}, "neighbours": {"Ag1": "8 Ag at 2.85 Å and 4 Zn at 2.88 Å [cuboctahedron]", "Ag2, Ag3 and Ag5": "8 Ag at 2.85 to 2.88 Å and 4 Al at 2.86 to 2.88 Å [cuboctahedron]", "Ag4": "2 Al at 2.85 Å, 8 Ag (4 at 2.85 and 4 at 2.88 Å) and 2 Zn at 2.85 Å [cuboctahedron]", "Zn": "12 Ag (8 at 2.85 and 4 at 2.88 Å) [cuboctahedron]", "Al1 and Al2": "12 Ag at 2.85 to 2.88 Å [cuboctahedron]"}, "lowest_mixture_of_other_formulas": [{"formula": "Ag4Al", "space_group": "P2_13", "share_of_atoms": 0.67, "formation_energy_eV_per_atom": -0.062, "structure_is_by_analogy": true}, {"formula": "Ag3Al", "space_group": "R3", "share_of_atoms": 0.214, "formation_energy_eV_per_atom": -0.064, "structure_is_from": "the Materials Project"}, {"formula": "Ag6Zn7", "space_group": "R-3m", "share_of_atoms": 0.116, "formation_energy_eV_per_atom": -0.052, "structure_is_from": "Alexandria"}], "energy_above_that_mixture_meV_per_atom": 43}, "structure": {"cell": {"a": 4.067, "c": 16.072}, "sites": [["Ag", "1a", 0, 0, 0], ["Ag", "1b", 0, 0, 0.5], ["Ag", "2g", 0, 0, 0.2491], ["Ag", "4i", 0, 0.5, 0.1245], ["Ag", "4i", 0, 0.5, 0.3745], ["Zn", "1c", 0.5, 0.5, 0], ["Al", "1d", 0.5, 0.5, 0.5], ["Al", "2h", 0.5, 0.5, 0.249]], "relaxed_in": "r²SCAN", "before_relaxation": {"source": "a calculated one from the Alexandria database", "space_group": "P4/mmm", "cell": {"a": 4.081, "c": 16.463}, "sites": [["Ag", "1a", 0, 0, 0], ["Ag", "1b", 0, 0, 0.5], ["Ag", "2g", 0, 0, 0.25], ["Ag", "4i", 0, 0.5, 0.1251], ["Ag", "4i", 0, 0.5, 0.3746], ["Zn", "1c", 0.5, 0.5, 0], ["Al", "1d", 0.5, 0.5, 0.5], ["Al", "2h", 0.5, 0.5, 0.2488]]}}, "notes_on_the_results": {"notes": ["No lower state came from starting with parallel spins."]}, "run_times": {"relaxation_and_ground_state": ["The learned potential PET-MAD, first guess at the structure, which DFT may not use (16 atoms): 12 s on 4 vCPUs (AMD EPYC).", "r²SCAN single point, 4 runs (16 atoms): from 9 s (144 k-points, light settings) to 24 s (144 k-points, spin-polarised, light settings) on 4 vCPUs (AMD EPYC), summing to 63 s.", "r²SCAN single point (16 atoms, 768 k-points): 11 s on 16 vCPUs (AMD EPYC).", "r²SCAN relaxation (16 atoms, 243 k-points, 5 steps): 14 s on 16 vCPUs (AMD EPYC).", "r²SCAN single point with band energies (16 atoms, 196 k-points, bands at 103 k-points): 15 s on 16 vCPUs (AMD EPYC).", "Together these used 16 vCPU-minutes."]}}